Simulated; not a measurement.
{"property": "migration barrier, by several methods", "host": "YF3", "host_structure": "orthorhombic", "defect": "interstitial Cu", "charge": 2, "unpaired_electrons": 1, "definition": "The highest point of the lowest path that was found on which the guest can travel without end in at least one direction, counted from the defect's lowest form (a form is a relaxed local minimum), at a fixed charge and spin. As for diffusion in equilibrium, the path needn't pass through that form, though a guest that starts there has to get out of it first. The guest may take a host atom's site while that atom stays beside it (within 3.3 Å for the lowest form, unless the path has a lower one, and about 4.6 Å on the way, or 0.3 Å more in the larger cell). It leaves out the energy to form the defect, and any trapping at others. That path is r²SCAN's, for travel along [0 1 0]. A rough first look in r²SCAN tried the charges +2, +1 and 0. This one was taken as the lowest of those over part of the gap. It needn't be the stable one at a given Fermi level.", "in_every_method": "The structures are r²SCAN's, in fixed supercells on the host's r²SCAN lattice, and the other methods' values are at those. A method shares the doubts of those that it builds on. There is no zero-point, thermal or spin–orbit term, and the two functionals have no added dispersion term. The number of unpaired electrons is held. A charged cell has a uniform background, and no correction, which would nearly cancel in a barrier.", "check_against_measurements": "Only the two functionals were set against measurements of anything like this defect. The search can miss a lower form or path, which no later method would mend, and a measured barrier can include trapping or be along a harder direction.", "methods": [{"method": "r²SCAN", "program": "dft", "how": "Plane-wave PAW DFT, on the host's r²SCAN lattice, with the supercell fixed and all atoms free. Forms were relaxed from many starts and joined by climbing-image elastic bands, in r²SCAN at 420 eV, in 64 sites with one mean-value k-point. The search then went on from its low forms and hops in 256 sites with the Γ point. In all it took 80 relaxations and 25 bands in r²SCAN. r²SCAN's barrier is from single points on the deciding structures, at 520 eV with one mean-value k-point. Those runs were made earlier, and aren't among the times below.", "known_error": "It missed 10 loosely measured barriers of interstitials, most in nitrides, by 0.43 eV on average (at worst 1.15 too low).", "barrier_eV": 1.7}, {"method": "HSE06", "program": "dft", "how": "r²SCAN's value, plus the change from r²SCAN to HSE06 in self-consistent single points, in 64 sites at 520 eV with one mean-value k-point.", "known_error": "With its own structures it did about as well as r²SCAN on those.", "barrier_eV": 1.71}, {"method": "RPA+ on r²SCAN's orbitals", "program": "dft", "how": "r²SCAN's value, plus the change from r²SCAN to exact exchange with random-phase correlation and a local short-range correction, evaluated once on r²SCAN's orbitals. That is for the whole cell of 64 sites at 500 eV, without the cores' correlation, at the one k-point (½, ½, 0).", "known_error": "It wasn't checked on this sort of defect, and was no nearer than r²SCAN to other guests' measured barriers. Another k-point moved its change by up to 0.24 eV in a test with a small gap, and by 0.03 or less in four others.", "barrier_eV": 1.82, "each_run_with_its_scf": ["11.9 minutes on 32 vCPUs, with 18 GiB", "10.7 minutes on 32 vCPUs, with 18 GiB"]}, {"method": "RPA+ on HSE06's orbitals", "program": "dft", "how": "HSE06's value, plus the change from HSE06 to exact exchange with random-phase correlation and a local short-range correction, evaluated once on HSE06's orbitals. That is for the whole cell of 64 sites at 500 eV, without the cores' correlation, at the one k-point (½, ½, 0).", "known_error": "It wasn't checked on this sort of defect, and was no nearer than r²SCAN to other guests' measured barriers. Other k-points moved its change by up to 0.05 eV in five hops in Si and Ge.", "barrier_eV": 1.82, "each_run_with_its_scf": ["14.7 minutes on 32 vCPUs, with 24 GiB", "13.6 minutes on 32 vCPUs, with 24 GiB"]}, {"method": "CCSD(T) embedded in RPA+", "program": "dft", "how": "The value in RPA+ on HSE06's orbitals, plus the change when coupled cluster with singles, doubles and perturbative triples replaces it for a region around the defect, in the same cell and at the same k-point. It keeps about 8 to 11 virtual natural orbitals for each occupied one, with an MP2 correction for more. The rest of the crystal stays in RPA+.", "known_error": "It wasn't checked on this sort of defect, and was no nearer than r²SCAN to other guests' measured barriers. A larger region or more virtual orbitals moved it by up to 0.03 eV in five simple closed-shell hops.", "why_null": "It wasn't run, since a region of whole shells, with all the nearest neighbours of the atoms that change, would have over about 33 occupied orbitals, the limit that was set for these machines' memory.", "barrier_eV": null}], "structures": {"about": "r²SCAN's places in the smaller cell, in Å, of the atoms near the change, at the minimum and then at the saddle, where like atoms are paired by nearness. The saddle needn't lie beside the minimum, so the arrows needn't show a single hop, and an atom's periodic image may be nearer to the guest than the place that is shown.", "unit_cell_ang": [[6.374, 0.0, 0.0], [0.0, 6.862, 0.0], [0.0, 0.0, 4.377]], "supercell_ang": [[6.374, 6.862, 0.0], [-6.374, 6.862, 0.0], [-6.374, 0.0, 8.754]], "atoms": ["Cu 0.00 0.00 0.00 → -1.51 1.71 -0.80", "F 0.21 1.76 -0.51 → 0.18 1.72 -0.18", "F -2.98 1.70 -1.81 → -3.11 1.71 -1.70", "F -0.22 -1.76 0.51 → -0.17 -1.63 0.35", "F -0.97 -0.42 -1.60 → -1.06 -0.10 -1.67", "F 0.97 0.42 1.60 → 1.06 0.45 1.76", "F -2.13 2.98 0.58 → -2.14 3.00 0.62", "F -2.06 0.42 0.57 → -2.14 0.43 0.62", "F -1.07 3.85 -1.66 → -1.06 3.53 -1.67", "F 2.06 -0.42 -0.57 → 2.11 -0.40 -0.52", "Y -0.84 1.82 -2.62 → -0.61 1.72 -3.16", "Y -4.02 1.73 0.23 → -4.15 1.72 0.39", "F 1.02 0.43 -2.74 → 1.15 0.44 -2.78", "F -1.02 -0.43 2.74 → -1.04 -0.45 2.76", "Y -0.99 1.82 2.21 → -0.80 1.72 2.15", "Y 0.99 -1.82 -2.21 → 0.87 -1.70 -1.92", "Y -2.45 -1.79 -0.34 → -2.37 -1.74 -0.28", "Y 2.45 1.79 0.34 → 2.38 1.72 0.33"]}, "run_times": ["r²SCAN single point, in the DFT code, 2 runs (65 atoms): 12 to 14 s each on 16 vCPUs (AMD EPYC).", "HSE06 single point, in the DFT code, 2 runs (65 atoms): 58 to 59 s each on 16 vCPUs (AMD EPYC).", "RPA+ single point on r²SCAN's orbitals, in the DFT code, 2 runs (65 atoms): 645 to 717 s each on 32 vCPUs (AMD EPYC).", "RPA+ single point on HSE06's orbitals, in the DFT code, 2 runs (65 atoms): 816 to 886 s each on 32 vCPUs (AMD EPYC)."]}